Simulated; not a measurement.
{"material": "amorphous Hf₅₉Si₄₁ oxynitride with 33% N", "family": "amorphous high-κ oxides", "design": {"base": "Hf", "second": "Si", "second_percent": 41, "third": null, "third_percent": 0, "fourth": null, "fourth_percent": 0, "nitrogen": 33}, "nominal_atomic_percent": {"Hf": 21.72, "N": 20.85, "O": 42.34, "Si": 15.09}, "method": "One cell of this glass, which learned potentials quenched from the melt and DFT then relaxed. One cell's values scatter about the glass's. Springs kept the hot anions from pairing. So fast a quench leaves more disorder than a real glass has, and the composition may really crystallise or unmix. VASP then calculated the cells in r²SCAN+rVV10 at one k-point, without spin. A cell counts as relaxed if no force is over 0.15 eV/Å. A learned potential proposes how the ions follow a strain or a field, and directions in which it slides are pinned. That can leave one cell's modulus a fifth too high. The moduli are Voigt's averages, an upper bound. Neighbours are counted within 1.32 times the cation's usual distance to its three nearest anions, and their means are over the cations. The mean bond length averages each kind of bond's median. The formation energy is from the elements' crystals and molecules, whose runs had their own cutoff and k-meshes, with no correction. The electrons' responses are plain r²SCAN's. The spectrum is of independent electrons on a finer mesh, with the empty bands raised by HSE06's shift. Tauc's line is fitted where α is 30,000 to 200,000 per cm, and no gap is given where it ends well below the cells' lowest transitions. The index is at 633 nm, from ε∞ in a finite field, with that spectrum's dispersion.", "check_against_measurements": {"summary": "Against measurements on dense films and bulk glasses of oxides and oxynitrides, this method's mean error, and its root-mean-square error in a change, were: density 1% low and 5% (45 cases); Young's modulus 18% low and 21% (29 cases); index 1% high and 3% (34 cases); dielectric constant κ 3% low and 37% (76 cases); Tauc gap 13% low and 23% (31 cases, and 1 with no value). Over amorphous materials of all sorts, they were 1% high and 2% for 50 bond lengths, and 1% high and 13% for 53 coordination numbers. No formation energy or thermal conductivity was compared.", "properties": {"density": {"bar": "met", "least_change_taken_as_resolved": "12%"}, "Young's modulus": {"bar": "missed, with an error in a change of 21% (23% among films), against a bar of 11% and 64% for predicting no change", "least_change_taken_as_resolved": "26%"}, "refractive index": {"bar": "missed, with an error in a change of 4.1% among films, against a bar of 3.5% and 19% for predicting no change", "least_change_taken_as_resolved": "7%"}, "dielectric constant κ": {"bar": "missed, with an error in a change of 37% (45% among films), against a bar of 15% and 90% for predicting no change", "least_change_taken_as_resolved": "57%"}, "Tauc gap": {"bar": "missed, with an error in a change of 23%, against a bar of 9% and 39% for predicting no change", "least_change_taken_as_resolved": "26%"}, "mean bond length": {"bar": "missed, with an error in a change of 2.7% among films, against a bar of 2% and 22% for predicting no change", "least_change_taken_as_resolved": "4%"}, "mean coordination number": {"bar": "missed, with an error in a change of 13% (15% among films), against a bar of 10% and 69% for predicting no change", "least_change_taken_as_resolved": "17%"}}}, "atoms_in_the_cell": {"Hf": 21, "N": 20, "O": 42, "Si": 15}, "density_g_per_cm3": 7.086, "youngs_modulus_gpa": 135.025, "mean_coordination": 5.278, "mean_bond_length_angstrom": 2.003, "formation_energy_ev_per_atom": -2.704, "static_dielectric_constant": 16.143, "refractive_index": 2.091, "tauc_gap_ev": 4.148, "bulk_modulus_gpa": 120.793, "shear_modulus_gpa": 51.391, "electronic_dielectric_constant": 4.214, "hse06_gap_between_levels_at_gamma_ev": 3.999, "failures": [], "structure_from_the_learned_potential": {"cubic_cell_side_angstrom": 10.655, "positions_angstrom": {"Hf": [[9.338, 1.799, 3.761], [1.026, 6.285, 10.477], [7.464, 9.787, 5.083], [8.559, 4.91, 1.231], [9.781, 8.644, 8.582], [1.028, 6.419, 3.27], [2.545, 8.481, 5.554], [1.627, 9.487, 0.505], [6.443, 4.609, 9.148], [6.958, 7.179, 3.469], [9.301, 1.601, 6.941], [6.054, 2.278, 6.149], [2.55, 1.691, 2.731], [3.484, 8.605, 8.862], [7.097, 7.825, 10.257], [3.135, 3.848, 5.011], [4.703, 1.593, 8.97], [4.997, 9.972, 0.874], [9.73, 4.417, 5.119], [1.003, 2.872, 9.673], [9.18, 8.859, 1.69]], "N": [[1.942, 3.167, 1.063], [9.055, 8.015, 6.54], [6.477, 8.74, 6.629], [10.154, 2.506, 0.541], [1.752, 4.876, 9.335], [7.896, 3.061, 4.923], [6.136, 2.869, 8.167], [6.0, 8.97, 3.674], [2.483, 6.011, 1.66], [6.798, 4.902, 2.727], [0.015, 5.168, 1.374], [8.655, 8.574, 3.814], [1.114, 9.063, 8.986], [2.88, 7.173, 3.946], [7.475, 6.412, 8.193], [2.599, 1.919, 4.809], [5.373, 1.287, 0.238], [2.097, 10.399, 6.835], [3.678, 10.034, 4.923], [5.267, 3.538, 4.79]], "O": [[1.127, 4.783, 4.479], [4.274, 1.461, 6.775], [9.077, 0.386, 5.123], [9.701, 6.292, 4.284], [3.302, 7.669, 7.152], [4.444, 0.445, 2.606], [8.255, 6.9, 1.815], [7.378, 0.577, 7.068], [0.612, 8.124, 4.825], [6.068, 0.632, 4.762], [8.723, 4.824, 9.704], [9.152, 7.937, 10.421], [9.328, 3.754, 2.836], [10.169, 2.633, 8.309], [9.244, 0.358, 2.297], [3.202, 2.909, 8.996], [3.353, 3.743, 2.99], [7.028, 9.198, 1.05], [7.099, 6.482, 5.338], [10.369, 2.535, 5.506], [6.883, 2.241, 2.545], [6.499, 5.932, 0.228], [10.35, 6.636, 8.699], [3.022, 4.479, 6.875], [5.091, 6.702, 2.249], [10.149, 10.605, 7.712], [1.666, 0.195, 1.869], [10.144, 10.238, 0.188], [5.186, 8.334, 10.03], [3.383, 10.218, 10.25], [4.583, 5.238, 8.872], [3.463, 8.714, 1.711], [7.939, 1.118, 0.255], [4.513, 4.416, 0.889], [9.392, 4.909, 6.967], [5.202, 10.312, 8.388], [1.46, 0.998, 9.267], [0.461, 8.089, 1.699], [2.541, 7.577, 10.264], [6.988, 3.561, 0.326], [0.568, 2.349, 3.037], [7.721, 9.354, 8.908]], "Si": [[1.118, 10.544, 8.158], [3.101, 0.696, 5.863], [3.002, 4.392, 1.537], [9.474, 0.983, 0.737], [6.732, 2.032, 0.874], [3.178, 4.508, 8.476], [6.65, 9.914, 7.809], [7.424, 7.325, 6.703], [0.278, 3.43, 1.76], [3.506, 7.237, 2.392], [9.078, 5.67, 8.358], [5.677, 5.322, 1.525], [4.986, 10.288, 3.936], [6.631, 3.493, 3.74], [9.676, 7.821, 4.973]]}}, "structure_relaxed_by_dft": {"cubic_cell_side_angstrom": 10.627, "positions_angstrom": {"Hf": [[9.286, 1.803, 3.728], [1.024, 6.34, 10.435], [7.434, 9.766, 5.052], [8.556, 4.887, 1.22], [9.75, 8.635, 8.536], [1.011, 6.419, 3.238], [2.56, 8.401, 5.536], [1.646, 9.485, 0.5], [6.45, 4.568, 9.109], [6.951, 7.153, 3.418], [9.267, 1.603, 6.91], [6.031, 2.274, 6.149], [2.54, 1.67, 2.75], [3.48, 8.631, 8.795], [7.09, 7.775, 10.229], [3.093, 3.833, 5.022], [4.635, 1.552, 8.978], [5.014, 9.918, 0.893], [9.702, 4.416, 5.061], [0.983, 2.887, 9.659], [9.167, 8.852, 1.66]], "N": [[1.931, 3.146, 1.063], [9.014, 8.031, 6.497], [6.429, 8.709, 6.6], [10.073, 2.541, 0.571], [1.727, 4.886, 9.323], [7.852, 3.048, 4.928], [6.105, 2.807, 8.186], [5.978, 8.963, 3.618], [2.486, 6.002, 1.642], [6.791, 4.889, 2.718], [0.041, 5.17, 1.386], [8.63, 8.567, 3.773], [1.102, 9.016, 8.992], [2.903, 7.135, 3.928], [7.468, 6.397, 8.162], [2.556, 1.893, 4.835], [5.351, 1.27, 0.265], [2.215, 10.328, 6.962], [3.645, 9.998, 4.92], [5.231, 3.537, 4.777]], "O": [[1.12, 4.793, 4.466], [4.26, 1.476, 6.771], [9.041, 0.396, 5.096], [9.673, 6.302, 4.247], [3.311, 7.595, 7.14], [4.404, 0.46, 2.607], [8.234, 6.884, 1.762], [7.359, 0.562, 7.04], [0.627, 8.119, 4.812], [6.023, 0.631, 4.761], [8.741, 4.844, 9.693], [9.154, 7.903, 10.366], [9.315, 3.795, 2.89], [10.133, 2.62, 8.306], [9.207, 0.355, 2.276], [3.141, 2.893, 8.977], [3.295, 3.736, 3.011], [7.051, 9.17, 1.041], [7.08, 6.477, 5.291], [10.329, 2.54, 5.49], [6.933, 2.231, 2.537], [6.491, 5.882, 0.208], [10.341, 6.639, 8.616], [3.004, 4.484, 6.875], [5.1, 6.695, 2.196], [10.162, 10.591, 7.657], [1.63, 0.187, 1.9], [10.113, 10.217, 0.173], [5.194, 8.319, 9.993], [3.399, 10.218, 10.234], [4.584, 5.187, 8.884], [3.462, 8.706, 1.716], [7.916, 1.097, 0.209], [4.5, 4.364, 0.909], [9.344, 4.88, 6.929], [5.174, 10.275, 8.366], [1.414, 0.979, 9.343], [0.47, 8.058, 1.679], [2.577, 7.582, 10.237], [6.983, 3.54, 0.309], [0.552, 2.336, 3.032], [7.699, 9.311, 8.872]], "Si": [[1.124, 10.512, 8.196], [3.096, 0.675, 5.885], [2.981, 4.376, 1.541], [9.444, 0.993, 0.72], [6.728, 2.014, 0.858], [3.154, 4.502, 8.478], [6.622, 9.879, 7.78], [7.395, 7.311, 6.672], [0.294, 3.433, 1.774], [3.511, 7.214, 2.365], [9.073, 5.657, 8.317], [5.67, 5.283, 1.505], [4.949, 10.259, 3.925], [6.61, 3.489, 3.745], [9.654, 7.83, 4.938]]}}, "run_times": ["melt and quench on the learned potential PET-MAD-S 1.6 (with VASP's single points, to correct its pressure), 6 runs (98 to 103 atoms): 6,558 to 11,355 s each on 4 vCPUs (AMD EPYC).", "r²SCAN+rVV10 relaxation in VASP, 6 runs (98 to 103 atoms): 319 to 749 s each on 16 vCPUs (AMD EPYC, Intel Xeon).", "r²SCAN response to a field in VASP, 4 runs (98 to 103 atoms): 1,096 to 2,413 s each on 16 vCPUs (AMD EPYC, Intel Xeon).", "r²SCAN+rVV10 force constants in VASP, 4 runs (98 to 103 atoms): 512 to 912 s each on 16 vCPUs (AMD EPYC, Intel Xeon).", "r²SCAN+rVV10 elastic constants in VASP, 6 runs (98 to 103 atoms): 798 to 2,750 s each on 16 vCPUs (AMD EPYC, Intel Xeon).", "HSE06 levels in VASP, 4 runs (98 to 103 atoms): 145 to 248 s each on 16 vCPUs (AMD EPYC, Intel Xeon).", "r²SCAN optical spectrum in VASP, 4 runs (98 to 103 atoms): 385 to 716 s each on 16 vCPUs (AMD EPYC, Intel Xeon)."]}